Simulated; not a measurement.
{"formula": "Sr2IrIn2", "space_group": "C2/m", "property": "orbital make-up of the electronic states", "method": {"name": "r²SCAN, with Löwdin's projections of the states", "program": "our DFT code", "known_error": "In our tests on 61 crystals, our DFT code and VASP agreed within 0.05 eV on a centre and 1 point on a share nine times in ten, but another choice of orbitals often changes a share by 10 to 60% of itself, and typically moves a centre by 0.1 eV, or by 0.3 for an early metal's d and 0.7 for a metal's p."}, "notes": ["Our DFT code projects the states on free atoms' orbitals, made orthogonal by Löwdin's method, and our own script averages over energy, so counts and shares are approximate.", "A shell's centre is the mean energy of the middle 80% of its filled states, over all its element's atoms, and its marks are the means around their 10% and 90% points. Its count includes its share of the bonds, so a formally empty shell has one too.", "Energies are from the Fermi level, and states are counted down to −12 eV, or −17 for In 5s and In 5p. A shell may have gaps between its marks, so its centre is a mean and needn't be a level. Weight in a distant band can pull a mark far out, and the centre too.", "Densities of states are of both spins, and are converged to about 5%, except beside narrow peaks and in dips. Those at the Fermi level are averaged over about 0.1 eV, so beside a steep edge they take in its tail.", "The rest of the states lies in shells that aren't named, such as most elements' outer s, or in no orbital, as between the atoms. Most metals' empty p shells aren't projected on, so their neighbours' counts and shares take in part of that weight.", "The empty d shell of Sr is projected on for the shares, and not for the counts.", "The d shell of Sr is wide enough to take in part of the neighbours' states, so its weight at the Fermi level can be too high.", "These states are calculated without spin–orbit coupling, which would split In 5p and Ir 5d."], "structure": {"cell": {"a": 11.988, "b": 4.41, "c": 12.029, "beta": 114.45}, "sites": [["Sr", "4i", 0.006, 0, 0.1621], ["Sr", "4i", 0.1976, 0, 0.6297], ["Ir", "4i", 0.3056, 0, 0.1744], ["In", "4i", 0.3157, 0, 0.9452], ["In", "4i", 0.4826, 0, 0.6169]], "relaxed_in": "r²SCAN", "starting_structure": "a calculated one from the Alexandria database"}, "values": {"filled_shells": {"Ir 5d": {"electrons_per_atom": 8.4, "centre_eV": -1.96, "lower_mark_eV": -3.1, "upper_mark_eV": -1.0}, "In 5s": {"electrons_per_atom": 1.4, "centre_eV": -5.45, "lower_mark_eV": -7.2, "upper_mark_eV": -2.0}, "In 5p": {"electrons_per_atom": 2.5, "centre_eV": -1.96, "lower_mark_eV": -4.7, "upper_mark_eV": -0.3}}, "states_at_the_fermi_level_per_eV_per_atom": 0.56, "mean_states_per_eV_per_atom_in_ranges_from_the_fermi_level": {"−1.5 to 0 eV": 0.62, "−0.3 to 0 eV": 0.66, "0 to 0.3 eV": 0.56, "0 to 1.5 eV": 0.58}, "shares_at_the_fermi_level_percent": {"In 5p": 43, "Sr 4d": 27, "Ir 5d": 20, "In 5s": 3, "the rest": 8}, "states_at_the_fermi_level_per_eV_per_atom_of_its_element": {"Sr 4d": 0.37, "Ir 5d": 0.54, "In 5s": 0.04, "In 5p": 0.6}}, "ground_state": {"method": "r²SCAN", "program": "our DFT code", "energy_above_hull_meV_per_atom": 42, "magnetic_order": "none"}, "notes_on_the_results": {"notes": ["Within 1.5 eV of the Fermi level the density of states, per eV and atom and averaged over about 0.1 eV, is highest (1.06) at −1.45 eV. Within 1.5 eV of the Fermi level it is lowest (0.36) at −1.05 eV."]}, "run_times": {"this_property": ["Our DFT code, r²SCAN single point with density of states, 2 runs (10 atoms, 9×9×9 k-mesh, 16×16×16 k-mesh for the density of states): 2.5 to 2.6 min each on 16 vCPUs (AMD EPYC).", "Of these, the runs added for the analysis of the shells (methods run: r²SCAN) used 42 vCPU-minutes.", "Of these, the runs added for the analysis of the Fermi level (methods run: r²SCAN) used 41 vCPU-minutes.", "A calculation may also rest on runs that weren't added for it."]}}